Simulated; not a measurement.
{"formula": "Na2W4O13", "space_group": "C2/m", "property": "lattice thermal conductivity", "of": {"temperature_K": 300}, "method": {"name": "harmonic phonons by finite displacements in r²SCAN", "program": "Our DFT code for the forces and phonopy 4.13 for the interpolation, with our own scripts for the force constants and sums", "known_error": "In our tests of r²SCAN, 11 of 136 crystals with a measured structure had an imaginary mode, and in 7 crystals whose lowest mode was at 20i to 73i cm⁻¹, VASP's lay within 9 cm⁻¹ of it."}, "notes": ["The values leave out spin–orbit coupling.", "The remaining notes are on the crystal's structure and ground state.", "The gap in r²SCAN is typically 20 to 30% too narrow, by our tests."], "caution": "Some of these results are doubtful; see the notes after them.", "values": {"conductivity_W_per_m_K": null}, "structure": {"cell": {"a": 16.527, "b": 3.776, "c": 8.414, "beta": 96.15}, "sites": [["Na", "4i", 0.2877, 0, 0.8072], ["W", "4i", 0.0877, 0, 0.8704], ["W", "4i", 0.0984, 0, 0.4759], ["O", "2a", 0, 0, 0], ["O", "4i", -0.0011, 0, 0.6551], ["O", "4i", 0.1526, 0, 0.6937], ["O", "4i", 0.1722, 0, 0.0132], ["O", "4i", 0.1749, 0, 0.3499], ["O", "4i", 0.4057, 0, 0.5028], ["O", "4i", 0.4234, 0, 0.1442]], "relaxed_in": "r²SCAN", "starting_structure": "a calculated one from the Materials Project"}, "ground_state": {"method": "r²SCAN", "program": "our DFT code", "energy_above_hull_meV_per_atom": 6, "magnetic_order": "none"}, "notes_on_the_results": {"notes": ["No conductivity was calculated, since the Boltzmann equation needs every phonon to be real.", "There are imaginary modes at 4 of the 6 wavevectors that were calculated. The lowest calculated mode is 138i cm⁻¹ at Γ. It has 73% of its kinetic energy on O and 25% on W, and moves the atoms mostly along b. O moves furthest. So the crystal would distort at 0 K, unless zero-point motion prevents it. Heat can make such a structure stable, which harmonic phonons can't show.", "The remaining notes are on the crystal's structure and ground state.", "The crystal lies 6 meV per atom above another structure of this formula, one from the Materials Project in space group P-1."]}, "run_times": {"this_property": ["Our DFT code, r²SCAN single point, 161 runs: from 11 s (19 atoms, 112 k-points) to 39 s (38 atoms, 56 k-points) on 16 vCPUs (AMD EPYC), summing to 66 min.", "Our DFT code, r²SCAN DFPT permittivity and Born charges with their ground state (19 atoms, 80 k-points, further k-points of its own for the field's response): 22 s on 16 vCPUs (AMD EPYC).", "phonopy, phonon spectrum and thermal properties from given force constants (19 atoms): 9 s on 4 vCPUs (AMD EPYC).", "phonopy, phonon density of states from given force constants (19 atoms): 4 s on 4 vCPUs (AMD EPYC).", "Together these used 18 vCPU-hours."]}}